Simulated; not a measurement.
{"formula": "FeSbSe", "space_group": "P2_1/c", "property": "self-trapping of a carrier as a small polaron", "of": {"carrier": "electron"}, "method": {"name": "r²SCAN supercell at one k-point, searched from several distortions in PBEsol, with the carrier's self-interaction avoided by taking its energy from an orbital of the distorted, neutral cell and its forces from a run with a twentieth of it", "program": "VASP 6.6.1, with our DFT code for the permittivities", "known_error": "In 34 cases in oxides and halides, of which only three were free holes, it agreed with measurement on whether a carrier traps itself."}, "notes": ["A starting distortion around a single atom was calculated for Fe, and for no other element. The ions of Fe are kept low-spin, and the method hasn't been tested on them.", "The values leave out spin–orbit coupling."], "caution": "The crystal's structure or ground state is in some doubt; see the notes after the results.", "values": {"trapping_energy_eV": 0.0}, "structure": {"cell": {"a": 6.205, "b": 6.099, "c": 6.211, "beta": 113.35}, "sites": [["Fe", "4e", 0.2096, 0.0089, 0.202], ["Sb", "4e", 0.3569, 0.638, 0.1248], ["Se", "4e", 0.1461, 0.1376, 0.8278]], "relaxed_in": "r²SCAN", "starting_structure": "a calculated one from the Materials Project"}, "ground_state": {"method": "r²SCAN", "program": "our DFT code", "energy_above_hull_meV_per_atom": 137, "magnetic_order": "none"}, "notes_on_the_results": {"notes": ["The supercell has 72 atoms, and its images lie 11.5 Å apart. In that cell, at one mean-value k-point, away from Γ, VASP relaxed two starting distortions with PBEsol, in which none bound the electron, and then the likeliest of them with r²SCAN. In r²SCAN, at that k-point, the undistorted cell's lowest empty orbital is 89% on Fe and 9% on Se, counting only what lies within spheres about the atoms, which would miss much of it if it is s-like.", "No self-trapped electron was found. From the likeliest starting structure it spread too far to count as localised in both functionals, even when the forces that it exerts on the atoms were artificially increased. So the trapping energy is given as 0. A large polaron, wider than the cell, isn't ruled out.", "The remaining notes are on the crystal's structure and ground state.", "Without spin–orbit coupling, a narrow gap in r²SCAN of a compound of Sb, Te, Hg or Tl can be too wide as well as too narrow."]}, "run_times": {"this_property": ["Our DFT code, r²SCAN single point (12 atoms, 48 k-points): 12 s on 4 vCPUs (AMD EPYC).", "Our DFT code, r²SCAN DFPT Γ-point phonons, permittivity and Born charges with their ground state (12 atoms, 180 k-points, further k-points of its own for the field's response): 4.6 min on 16 vCPUs (Intel Xeon).", "pydefect, finite-size charge corrections: 3 s on 4 vCPUs (AMD EPYC)."]}}